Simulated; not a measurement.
{"formula": "Sr3Ti2O7", "space_group": "I4/mmm", "property": "large polarons", "method": {"name": "r²SCAN, by Fröhlich's model and Feynman's solution of it, from the band masses, the Born charges and the vibrations at Γ", "program": "dft", "known_error": "In our tests on six simple semiconductors and halides, the electrons' coupling lay within 20% of the value that follows from measurements in five (listed by Devreese, arXiv:cond-mat/0004497) and was half of it in CuCl (whose measured phonon we took from memory), and holes, edges of d or f bands and compounds of Pb, Bi or Po weren't tested."}, "notes": ["Masses are in electron masses, at the polar phonons' energy from each band edge, and α is the Fröhlich coupling. The model leaves out short-range forces, which can trap a carrier whatever its α.", "Here k is in the reciprocal vectors of the cell that is given.", "The remaining notes are on the crystal's structure and ground state.", "The gap in r²SCAN is typically 20 to 30% too narrow, by our tests."], "structure": {"cell": {"a": 3.903, "c": 20.343}, "sites": [["Sr", "2a", 0, 0, 0], ["Sr", "4e", 0, 0, 0.1843], ["Ti", "4e", 0, 0, 0.4024], ["O", "2b", 0, 0, 0.5], ["O", "4e", 0, 0, 0.3065], ["O", "8g", 0, 0.5, 0.0961]], "relaxed_in": "r²SCAN", "starting_structure": "a measured one from the Crystallography Open Database"}, "values": {"electron_frohlich_coupling": 2.57, "electron_polaron_binding_meV": 208, "electron_polaron_mass_m_e": 1.6, "hole_frohlich_coupling": 3.6, "hole_polaron_binding_meV": 300, "hole_polaron_mass_m_e": 6.3, "mean_longitudinal_polar_phonon_meV": 79}, "ground_state": {"method": "r²SCAN", "program": "dft", "energy_above_hull_meV_per_atom": 0, "magnetic_order": "none"}, "notes_on_the_results": {"notes": ["ε∞ is 4.91 and ε₀ is 133, and 1/ε∞ − 1/ε₀, as a mean over directions, is 0.194. The longitudinal polar modes that screen most lie between 58 and 92 meV.", "Electrons, at Γ: the conductivity mass is 0.68, and α uses ⟨√m⟩² = 1.0. Summed over the polar modes, α is 2.57, and with a mean phonon of 78 meV the length √(ħ/2mω) is 7.0 Å. The polaron is bound by 208 meV, and its mass is 1.6. With the band's anisotropy, the coupling adds to the polaron's mass, to first order, as α = 3.70 would in a round band. By direction and band, the masses run from about 0.43 to 94 or more, so one mass stands for them only roughly.", "Holes, at the zone-boundary point k = (0.5, 0.5, 0): the conductivity mass is 2.5, and α uses ⟨√m⟩² = 1.9. Summed over the polar modes, α is 3.60, and with a mean phonon of 79 meV the length √(ħ/2mω) is 5.0 Å. The polaron is bound by 300 meV, and its mass is 6.3. With the band's anisotropy, the coupling adds to the polaron's mass, to first order, as α = 4.15 would in a round band. By direction and band, the masses run from about 1.1 to 4.6 or more, so one mass stands for them only roughly. So heavy a carrier, with so short a length, may really be a small polaron, which this model doesn't describe. The band is no ellipsoid, and by a rough estimate its warping could change the polaron's mass by a tenth to a fifth. Another valley at a point near k = (0.49, 0, 0.01), 0.11 eV further from the gap, is left out.", "Each band within 0.12 eV of an edge is calculated out to 0.4 Å⁻¹ from it, and interpolated smoothly between the calculated directions. The conductivity mass is from the carriers' mean squared speed in those bands, by Boltzmann's weights. Their kT is set to two fifths of the phonons' energy, so that a parabolic band's current would be carried at that energy.", "For the coupling and the range of masses, a band is taken as a parabola in each direction, which understates α and the polaron's mass where it flattens further out. Where it doesn't reach the phonons' energy, the parabola is fitted where it comes nearest to that, and is rough. In the coupling, a split-off band counts by its Boltzmann factor at 300 K, or is left out if it's over 0.04 eV away and flat in some direction. A polaron's mass is the conductivity mass times the factor that Feynman's whole solution gives for the ellipsoid that best fits its band."]}, "run_times": {"this_property": ["r²SCAN DFPT Γ-point phonons, permittivity and Born charges with their ground state (12 atoms, 100 k-points, 240-point k-mesh for the field's response in a reduced basis): 6.0 min on 16 vCPUs (AMD EPYC).", "r²SCAN single point with band energies, 17 runs (12 atoms, 64 k-points): from 3 s (bands at 5 k-points) to 84 s (bands at 338 k-points) on 4 vCPUs, summing to 3.6 min.", "Together these used 1.8 vCPU-hours."]}}